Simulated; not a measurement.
{"formula": "NiSeO4·H2O", "space_group": "C2/c", "property": "infrared spectrum", "method": {"name": "r²SCAN+U (U = 2.4 eV on Ni), from the harmonic vibrations at Γ and the Born charges, with those charges from Berry phases, and with the electronic permittivity in HSE06", "program": "dft", "known_error": "In our tests of r²SCAN on 200 measured infrared and Raman lines of 41 crystals, half of the frequencies were within 1.6% and nine in ten within 7%, soft ones worst, but no intensity was compared with a measurement; none of those tests was on a magnet."}, "notes": ["In our tests HSE06's electronic permittivity was 5% below the measured one in MnO, and 7 to 25% below PBEsol+U's in four oxides.", "By symmetry, the optical modes are 11Ag + 13Bg, seen in Raman spectra alone; and 13Au + 14Bu, seen in infrared spectra alone.", "Only a few kinds of bond are examined in naming a mode's motion, so it may also stretch others.", "The lines are at their harmonic, transverse frequencies. Stability away from Γ wasn't calculated. Intensities are areas, averaged over directions and for a mole of the formula as it's written. A relative one has the largest as 100, and is null where symmetry forbids the line. Brackets give the direction of the field that is absorbed. Only the main shares of the kinetic energy are given.", "Harmonic stretches of bonds to H lie several per cent above the real ones.", "The remaining notes are on the crystal's structure and ground state.", "In our tests on oxides of divalent Mn or Ni, the gap in r²SCAN with a U was mostly too narrow, by up to 1.8 eV.", "r²SCAN+U can choose the wrong magnetic order, or give one to a crystal that really has none."], "caution": "The crystal's structure or ground state is in some doubt; see the notes after the results.", "structure": {"cell": {"a": 6.925, "b": 8.039, "c": 7.558, "beta": 117.49}, "sites": [["Ni", "4a", 0, 0, 0], ["H", "8f", 0.1295, 0.1973, 0.2995], ["Se", "4e", 0, 0.6656, 0.25], ["O", "4e", 0, 0.1237, 0.25], ["O", "8f", 0.1229, 0.2165, 0.6523], ["O", "8f", 0.1851, 0.4489, 0.9256]], "relaxed_in": "r²SCAN+U (U = 2.4 eV on Ni)", "starting_structure": "a calculated one from the Materials Project"}, "values": {"infrared_active_lines": 27, "strongest_line_cm-1": 3217, "its_intensity_km_per_mol": 3031, "total_intensity_km_per_mol": 7318, "highest_polar_longitudinal_frequency_cm-1": 3300, "lines": [{"frequency_cm-1": 61, "symmetry": "Bg", "relative_intensity": null, "raman_active": true, "kinetic_energy": "O 77%, Se 23%", "motion": "turns SeO₄ groups"}, {"frequency_cm-1": 113, "symmetry": "Au (∥ b)", "relative_intensity": 0, "raman_active": false, "kinetic_energy": "O 57%, Ni 39%"}, {"frequency_cm-1": 119, "symmetry": "Bg", "relative_intensity": null, "raman_active": true, "kinetic_energy": "O 67%, Se 32%"}, {"frequency_cm-1": 122, "symmetry": "Bu (⊥ b)", "relative_intensity": 0, "raman_active": false, "kinetic_energy": "O 70%, Ni 25%", "motion": "turns SeO₄ groups"}, {"frequency_cm-1": 122, "symmetry": "Ag", "relative_intensity": null, "raman_active": true, "kinetic_energy": "Se 51%, O 49%", "motion": "shifts SeO₄ groups"}, {"frequency_cm-1": 173, "symmetry": "Bg", "relative_intensity": null, "raman_active": true, "kinetic_energy": "Se 55%, O 43%", "motion": "shifts SeO₄ groups"}, {"frequency_cm-1": 176, "symmetry": "Bu (⊥ b)", "relative_intensity": 1, "raman_active": false, "kinetic_energy": "Ni 50%, O 38%"}, {"frequency_cm-1": 182, "symmetry": "Bu (⊥ b)", "relative_intensity": 1, "raman_active": false, "kinetic_energy": "Ni 54%, O 44%"}, {"frequency_cm-1": 186, "symmetry": "Au (∥ b)", "relative_intensity": 0, "raman_active": false, "kinetic_energy": "Ni 66%, O 27%"}, {"frequency_cm-1": 226, "symmetry": "Au (∥ b)", "relative_intensity": 3, "raman_active": false, "kinetic_energy": "Ni 66%, O 34%"}, {"frequency_cm-1": 235, "symmetry": "Bg", "relative_intensity": null, "raman_active": true, "kinetic_energy": "O 95%", "motion": "turns SeO₄ groups"}, {"frequency_cm-1": 236, "symmetry": "Ag", "relative_intensity": null, "raman_active": true, "kinetic_energy": "O 91%", "motion": "turns SeO₄ groups"}, {"frequency_cm-1": 247, "symmetry": "Bu (⊥ b)", "relative_intensity": 1, "raman_active": false, "kinetic_energy": "Ni 57%, O 22%, Se 17%"}, {"frequency_cm-1": 265, "symmetry": "Ag", "relative_intensity": null, "raman_active": true, "kinetic_energy": "O 92%", "motion": "shifts H₂O groups"}, {"frequency_cm-1": 271, "symmetry": "Bu (⊥ b)", "relative_intensity": 0, "raman_active": false, "kinetic_energy": "O 64%, Ni 16%"}, {"frequency_cm-1": 272, "symmetry": "Au (∥ b)", "relative_intensity": 0, "raman_active": false, "kinetic_energy": "Ni 48%, O 39%"}, {"frequency_cm-1": 273, "symmetry": "Bg", "relative_intensity": null, "raman_active": true, "kinetic_energy": "O 78%, H 16%", "motion": "shifts H₂O groups"}, {"frequency_cm-1": 291, "symmetry": "Bu (⊥ b)", "relative_intensity": 7, "raman_active": false, "kinetic_energy": "O 69%", "motion": "shifts H₂O groups"}, {"frequency_cm-1": 313, "symmetry": "Ag", "relative_intensity": null, "raman_active": true, "kinetic_energy": "O 93%", "motion": "bends SeO₄ groups"}, {"frequency_cm-1": 320, "symmetry": "Au (∥ b)", "relative_intensity": 0, "raman_active": false, "kinetic_energy": "O 92%", "motion": "bends SeO₄ groups"}, {"frequency_cm-1": 340, "symmetry": "Au (∥ b)", "relative_intensity": 2, "raman_active": false, "kinetic_energy": "O 60%, Ni 34%", "motion": "shifts H₂O groups"}, {"frequency_cm-1": 341, "symmetry": "Bg", "relative_intensity": null, "raman_active": true, "kinetic_energy": "O 89%", "motion": "shifts H₂O groups"}, {"frequency_cm-1": 344, "symmetry": "Bu (⊥ b)", "relative_intensity": 1, "raman_active": false, "kinetic_energy": "O 81%", "motion": "shifts H₂O groups"}, {"frequency_cm-1": 409, "symmetry": "Ag", "relative_intensity": null, "raman_active": true, "kinetic_energy": "O 90%", "motion": "bends SeO₄ groups"}, {"frequency_cm-1": 412, "symmetry": "Bu (⊥ b)", "relative_intensity": 5, "raman_active": false, "kinetic_energy": "O 74%, Se 19%", "motion": "bends SeO₄ groups"}, {"frequency_cm-1": 430, "symmetry": "Au (∥ b)", "relative_intensity": 0, "raman_active": false, "kinetic_energy": "O 71%, Ni 16%", "motion": "bends SeO₄ groups"}, {"frequency_cm-1": 432, "symmetry": "Bg", "relative_intensity": null, "raman_active": true, "kinetic_energy": "O 79%, Se 20%", "motion": "bends SeO₄ groups"}, {"frequency_cm-1": 466, "symmetry": "Ag", "relative_intensity": null, "raman_active": true, "kinetic_energy": "O 94%", "motion": "bends SeO₄ groups"}, {"frequency_cm-1": 467, "symmetry": "Bg", "relative_intensity": null, "raman_active": true, "kinetic_energy": "O 83%", "motion": "bends SeO₄ groups"}, {"frequency_cm-1": 475, "symmetry": "Bu (⊥ b)", "relative_intensity": 14, "raman_active": false, "kinetic_energy": "O 71%", "motion": "bends SeO₄ groups"}, {"frequency_cm-1": 479, "symmetry": "Au (∥ b)", "relative_intensity": 3, "raman_active": false, "kinetic_energy": "O 95%", "motion": "bends SeO₄ groups"}, {"frequency_cm-1": 701, "symmetry": "Bg", "relative_intensity": null, "raman_active": true, "kinetic_energy": "H 85%", "motion": "turns H₂O groups"}, {"frequency_cm-1": 711, "symmetry": "Bu (⊥ b)", "relative_intensity": 9, "raman_active": false, "kinetic_energy": "H 83%, O 15%", "motion": "turns H₂O groups"}, {"frequency_cm-1": 820, "symmetry": "Bu (⊥ b)", "relative_intensity": 24, "raman_active": false, "kinetic_energy": "O 79%, Se 17%", "motion": "stretches Se–O antisymmetrically"}, {"frequency_cm-1": 822, "symmetry": "Ag", "relative_intensity": null, "raman_active": true, "kinetic_energy": "O 87%", "motion": "stretches Se–O"}, {"frequency_cm-1": 823, "symmetry": "Au (∥ b)", "relative_intensity": 10, "raman_active": false, "kinetic_energy": "O 89%", "motion": "stretches Se–O"}, {"frequency_cm-1": 833, "symmetry": "Bg", "relative_intensity": null, "raman_active": true, "kinetic_energy": "O 79%, Se 21%", "motion": "stretches Se–O antisymmetrically"}, {"frequency_cm-1": 864, "symmetry": "Ag", "relative_intensity": null, "raman_active": true, "kinetic_energy": "O 92%", "motion": "stretches Se–O"}, {"frequency_cm-1": 873, "symmetry": "Au (∥ b)", "relative_intensity": 8, "raman_active": false, "kinetic_energy": "O 89%", "motion": "stretches Se–O"}, {"frequency_cm-1": 886, "symmetry": "Bu (⊥ b)", "relative_intensity": 16, "raman_active": false, "kinetic_energy": "O 79%, Se 19%", "motion": "stretches Se–O antisymmetrically"}, {"frequency_cm-1": 905, "symmetry": "Bg", "relative_intensity": null, "raman_active": true, "kinetic_energy": "O 73%, Se 19%", "motion": "stretches Se–O antisymmetrically"}, {"frequency_cm-1": 967, "symmetry": "Au (∥ b)", "relative_intensity": 0, "raman_active": false, "kinetic_energy": "H 97%", "motion": "turns H₂O groups"}, {"frequency_cm-1": 984, "symmetry": "Ag", "relative_intensity": null, "raman_active": true, "kinetic_energy": "H 98%", "motion": "turns H₂O groups"}, {"frequency_cm-1": 986, "symmetry": "Bu (⊥ b)", "relative_intensity": 10, "raman_active": false, "kinetic_energy": "H 85%", "motion": "turns H₂O groups"}, {"frequency_cm-1": 1002, "symmetry": "Bg", "relative_intensity": null, "raman_active": true, "kinetic_energy": "H 83%, O 15%", "motion": "turns H₂O groups"}, {"frequency_cm-1": 1615, "symmetry": "Ag", "relative_intensity": null, "raman_active": true, "kinetic_energy": "H 94%", "motion": "bends H₂O groups"}, {"frequency_cm-1": 1627, "symmetry": "Au (∥ b)", "relative_intensity": 2, "raman_active": false, "kinetic_energy": "H 94%", "motion": "bends H₂O groups"}, {"frequency_cm-1": 3217, "symmetry": "Bu (⊥ b)", "relative_intensity": 100, "raman_active": false, "kinetic_energy": "H 92%", "motion": "stretches O–H antisymmetrically"}, {"frequency_cm-1": 3223, "symmetry": "Bg", "relative_intensity": null, "raman_active": true, "kinetic_energy": "H 92%", "motion": "stretches O–H antisymmetrically"}, {"frequency_cm-1": 3229, "symmetry": "Ag", "relative_intensity": null, "raman_active": true, "kinetic_energy": "H 96%", "motion": "stretches O–H symmetrically"}, {"frequency_cm-1": 3237, "symmetry": "Au (∥ b)", "relative_intensity": 21, "raman_active": false, "kinetic_energy": "H 96%", "motion": "stretches O–H symmetrically"}]}, "ground_state": {"method": "r²SCAN+U", "program": "dft", "energy_above_hull_meV_per_atom": 0, "magnetic_order": "antiferromagnetic"}, "notes_on_the_results": {"notes": ["The Born charges, as means over directions and each element's atoms, are 2.23 for Ni, 0.71 for H, 3.51 for Se and −1.43 for O. A line's dipole needn't follow from the mean Born charges, since their principal values run from 0.31 to 1.43 for H and from −2.41 to −0.88 for O.", "The remaining notes are on the crystal's structure and ground state.", "Learned potentials relaxed some other structures of this formula and put them higher, and DFT didn't calculate them, so one may still be lower."]}, "run_times": {"this_property": ["r²SCAN+U finite-difference Γ-point phonons with their ground state (36 atoms, 24 k-points, spin-polarised): 10 min on 16 vCPUs (Intel Xeon).", "r²SCAN+U single point with Berry-phase polarisation, 28 runs (36 atoms, 36 k-points, spin-polarised): 18 to 98 s each on 16 vCPUs (Intel Xeon), summing to 29 min.", "HSE06 single point (36 atoms, 8 k-points, spin-polarised): 55 s on 16 vCPUs (Intel Xeon).", "HSE06 DFPT permittivity and Born charges with their ground state (36 atoms, 8 k-points, further k-points of its own for the field's response, spin-polarised): 8.3 min on 32 vCPUs (Intel Xeon).", "Together these used 15 vCPU-hours."]}}